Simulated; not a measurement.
{"formula": "Pb6CdTeO10", "space_group": "C222_1", "property": "surface energy and band edges", "of": {"face": "(0 1 1)", "termination": "O (out of CdO), with 2 Pb (out of Pb2O2) at 0.54 Å, 2 O (out of Pb2O2) at 0.80 Å, PbO at 1.02 Å, Cd (out of CdO) at 1.25 Å and O at 1.34 Å beneath it as cut"}, "method": {"name": "r²SCAN on a slab, with HSE06 for the band edges that are marked so", "program": "dft", "known_error": "In our tests on ten faces, ionisation energies were on average 0.4 eV off in HSE06 and 0.8 in r²SCAN, and up to 1.1 and 1.7 too low (MgO), and seven faces' affinities 0.3 and 0.4 eV off on average, and up to 0.9 and 1.2; the surface energy is untested."}, "notes": ["The band edges are the crystal's own, and leave out the face's states in the gap.", "The cut isn't flat, but goes round some atoms.", "The slab is bare and stoichiometric. A learned potential (PET-OMat) chose its cut and starting positions, from which r²SCAN relaxed it, with its middle held. A reconstruction may have been missed.", "The remaining notes are on the crystal's structure and ground state.", "The gap in r²SCAN is typically 20 to 30% too narrow, by our tests.", "With spin–orbit coupling a gap in r²SCAN is usually too narrow, so it needn't be nearer the real one than the gap without."], "caution": "The crystal's structure or ground state is in some doubt; see the notes after the results.", "structure": {"cell": {"a": 9.233, "b": 11.643, "c": 11.396}, "sites": [["Pb", "4a", 0.1979, 0, 0], ["Pb", "4b", 0, 0.4932, 0.25], ["Pb", "8c", 0.002, 0.2794, 0.9839], ["Pb", "8c", 0.2112, 0.214, 0.2617], ["Cd", "4b", 0, 0.9234, 0.25], ["Te", "4a", 0.8247, 0, 0], ["O", "8c", 0.0186, 0.0603, 0.3985], ["O", "8c", 0.125, 0.3779, 0.6538], ["O", "8c", 0.1459, 0.1728, 0.8712], ["O", "8c", 0.1692, 0.1396, 0.5925], ["O", "8c", 0.184, 0.431, 0.8952]], "relaxed_in": "r²SCAN", "starting_structure": "a calculated one from the Materials Project", "slab": {"atoms": 180, "thickness_A": 20.4, "surface_cell": {"a": 9.23, "b": 16.29, "gamma": 90.0}}}, "values": {"surface_energy_J_per_m2": 0.48, "ionisation_energy_eV": 5.67, "electron_affinity_eV": 3.1, "ionisation_energy_hse06_eV": 5.99, "electron_affinity_hse06_eV": 2.93, "gap_at_face_eV": 2.46, "filled_surface_states_above_valence_top_eV": 0.11, "tensile_surface_stress_averaged_over_directions_N_per_m": 0.3, "outer_atoms_move_out_from_slab_middle_A": {"O": -0.08}}, "ground_state": {"method": "r²SCAN", "program": "dft", "energy_above_hull_meV_per_atom": 1, "magnetic_order": "none"}, "notes_on_the_results": {"notes": ["The cut breaks 2.7 Cd–O (2.33 to 2.49 Å), 2.7 Pb–O (2.43 to 2.54 Å) and 1.3 Te–O (1.94 Å) bonds per nm², besides 5.3 Pb–O (2.79 to 2.97 Å) contacts, for the two new faces together.", "The values leave out spin–orbit coupling, which takes the crystal's gap from 2.58 to 2.44 eV, and can move both band edges.", "Another cut of this face gives 0.42 J/m².", "The remaining notes are on the crystal's structure and ground state.", "The ground state's band edges weren't searched for again with spin–orbit coupling, so its gap with that may be too wide."]}, "run_times": {"this_property": ["The learned potential PET-OMat, first guess at the structure, which DFT may not use (36 atoms): 15 s on 4 vCPUs (AMD EPYC).", "The learned potential PET-OMat, screening and relaxations of candidate slabs, 4 runs (at most 128 atoms): from 1.8 min (1 face) to 9.8 min (12 faces) on 16 vCPUs (AMD EPYC), summing to 19 min.", "r²SCAN relaxation in a fixed cell, 10 runs (cell with vacuum): from 56 s (108 atoms, 2 k-points, 7 steps) to 5.3 min (108 atoms, 6 k-points, 8 steps) on 16 vCPUs (Intel Xeon), summing to 23 min.", "r²SCAN single point, 17 runs: from 25 s (36 atoms, 9 k-points, cell with vacuum) to 9.2 min (108 atoms, 32 k-points, cell with vacuum) on 16 vCPUs (Intel Xeon), summing to 44 min.", "r²SCAN single point, 5 runs (36 atoms): from 42 s (4 k-points, cell with vacuum) to 1.7 min (24 k-points) on 4 vCPUs (Intel Xeon), summing to 5.6 min.", "r²SCAN single point with band energies, 5 runs (cell with vacuum): from 3.2 min (72 atoms, 9 k-points, bands at 20 k-points) to 13 min (180 atoms, 6 k-points, bands at 12 k-points) on 16 vCPUs (Intel Xeon), summing to 38 min.", "r²SCAN single point with band energies, 2 runs (36 atoms, bands at 1 k-point): 42 s (16 k-points) and 50 s (18 k-points) on 4 vCPUs (Intel Xeon).", "HSE06 single point with band energies (36 atoms, 18 k-points, bands at 5 k-points): 1.7 min on 32 vCPUs (Intel Xeon).", "HSE06 single point, 4 runs (cell with vacuum): from 54 s (36 atoms, 4 k-points) to 5.5 min (108 atoms, 2 k-points) on 16 vCPUs (Intel Xeon), summing to 16 min.", "Together these used 39 vCPU-hours.", "These runs were for 6 cuts of its faces together."]}}